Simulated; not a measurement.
{"material": "amorphous SiO₂/largely crystalline HfO₂ with an oxide layer of 75% In and 25% Mg", "family": "dipole layers between amorphous silica and largely crystalline hafnia", "design": {"dopant": "Mg", "codopant": "In", "share": 75}, "added_cations_1e14_per_cm2": {"In": 5.44, "Mg": 1.81}, "method": "Learned potentials made this structure. NEP89 quenched the two films, and PET-MAD relaxed them, and then, with every mass set to 25 u, melted the middle of the stack at 5000 K, held it at 3200 K for 4.5 ps, cooled it to 1400 K in 9 ps and then to 100 K, and relaxed it. r²SCAN at 500 eV (PAW, Γ point, dipole correction) then relaxed it for up to 12 steps, towards 0.12 eV/Å. Atoms tagged 0 stayed where the potentials put them, and those tagged 2 moved as one body. The undoped stacks' and crystalline oxides' values were calculated beforehand in the DFT code, with the same PAW files. A threshold shift is the vacuum step of a blank, which is the same stack with a layer of HfO₂, less this stack's.", "check_against_measurements": "This method missed its check: for six elements, differences between mean shifts were 0.32 V off, where 0.25 was allowed and predicting no change gives 0.44. That supports a large change's direction, and not its size. The other quantities are unchecked. No measured shift was compared for In.", "limits": "There is no silicon channel, gate metal or fixed charge, and the layer was put at the interface by hand. The potentials have no explicit long-range electrostatics. PET-MAD's energies favour large dipoles more than r²SCAN's do, so it probably exaggerates differences between layers. The slab's free faces can set its gap. The melt's height is fixed by an assumed volume for each oxide, which the added thickness mostly repeats.", "note": "This is one small glass. Its step scatters from glass to glass by 0.6 to 1.2 V, depending on the layer, so only the mean of many is a prediction. A state's shares are as the DFT code divides it among the atoms, and another division would give other shares.", "zero_of_the_shifts": "The blank only adds HfO₂ to HfO₂, which should shift nothing, yet its vacuum step lies 0.26 ± 0.05 V from that of the stack with no layer, for an unknown cause. So the zero of these shifts is unsure by about that much, and those from the blank were mostly more negative than the measured ones.", "threshold_shift_of_all_cells_V": {"mean": -0.276, "standard_error": 0.065, "cells": 128, "mean_from_the_stack_with_no_layer": -0.012}, "r2SCAN": {"vacuum_step_hafnia_less_silica_eV": 0.289, "slab_gap_eV": 2.557, "highest_filled_state_shares": {"Si": 0.0, "O": 0.95, "Hf": 0.05, "Mg": 0.0, "In": 0.0}, "lowest_empty_state_shares": {"Si": 0.05, "O": 0.5, "Hf": 0.0, "Mg": 0.01, "In": 0.44}, "threshold_shift_V": -0.686, "largest_force_left_eV_per_angstrom": 0.11, "dopants": {"In": {"effective_coordination_number": 4.95, "oxygen_bond_angstrom": 2.148, "share_of_its_oxygens_on_Si": 0.45, "share_of_its_oxygens_on_Hf": 0.59}, "Mg": {"effective_coordination_number": 4.6, "oxygen_bond_angstrom": 2.035, "share_of_its_oxygens_on_Si": 0.73, "share_of_its_oxygens_on_Hf": 0.36}}, "Si_O_Si_bridges": 39, "oxygens_on_one_Si": 18, "O_O_bonds": 0}, "structure_from_the_learned_potentials": {"cell_angstrom": [10.5, 10.5, 30.0], "elements": "Si O O Si Si Si Si O O Si Si O Si O O O O O O Si O O Si O O O O Si O Si O Si O O O O O O Si O O O Si O Si O Si Si O Si O Si Si O O Si O O O O O O O Si O Si O O O O O O O O O O Hf O O O O O O Hf Hf O Hf Hf Hf Hf O Hf O O Hf Hf Hf O O O O O O Hf Hf O O O O O O O Hf O O Hf O O O O O Hf O Hf O O O O O O O Hf O Hf O Hf Hf O O O Hf O Hf Hf Mg In O O O In O In In In O O In O Mg O O O O", "tags": "1110011111001010100011011001101010001010101110000111001010011011011101011112112112111111121112112111212211211121221112212111221212211211211122111111111111111111111", "positions_angstrom": [[3.793, 1.843, 14.988], [4.791, 4.931, 10.562], [4.116, 7.331, 11.587], [3.596, 3.694, 6.87], [5.059, 10.08, 8.69], [10.413, 6.15, 11.174], [4.2, 5.69, 11.888], [6.881, 7.289, 12.58], [1.91, 6.4, 18.952], [0.736, 7.576, 13.716], [6.963, 6.134, 8.458], [6.933, 4.547, 8.748], [9.106, 10.248, 11.265], [4.485, 0.013, 5.48], [7.619, 5.091, 14.368], [4.47, 0.942, 7.994], [2.883, 3.231, 14.86], [0.477, 1.61, 8.137], [4.698, 9.013, 7.542], [1.615, 8.083, 7.329], [9.739, 7.441, 14.295], [10.45, 6.118, 9.553], [4.222, 6.594, 6.823], [0.385, 4.702, 11.724], [7.731, 3.582, 11.134], [10.227, 4.294, 7.479], [6.672, 10.283, 8.857], [4.033, 8.918, 11.504], [0.754, 1.052, 14.879], [5.058, 1.201, 6.477], [6.172, 7.206, 14.839], [3.952, 9.093, 6.079], [10.024, 10.417, 9.958], [4.401, 7.62, 5.542], [2.312, 8.982, 6.12], [0.42, 6.954, 7.257], [0.678, 7.287, 12.079], [8.428, 6.353, 7.755], [4.413, 3.49, 9.926], [5.656, 6.439, 7.566], [10.01, 10.372, 12.616], [4.059, 3.789, 8.418], [2.211, 6.397, 15.937], [3.44, 2.458, 10.673], [7.185, 3.24, 9.645], [4.502, 2.638, 6.026], [7.608, 0.792, 7.958], [0.862, 3.185, 7.954], [8.03, 2.126, 8.829], [7.728, 7.37, 11.197], [2.826, 5.065, 12.209], [0.855, 3.31, 10.958], [9.959, 5.845, 7.996], [2.048, 3.235, 6.854], [8.306, 8.862, 11.137], [10.395, 0.1, 8.391], [6.916, 7.025, 9.833], [1.39, 3.783, 9.381], [3.802, 5.15, 6.222], [4.412, 9.612, 10.046], [2.708, 9.798, 11.741], [8.996, 0.065, 7.529], [9.95, 2.486, 10.876], [6.552, 6.103, 13.724], [0.916, 9.347, 8.13], [8.629, 2.428, 11.848], [5.758, 2.53, 9.972], [5.278, 5.373, 13.082], [6.688, 1.162, 6.642], [1.504, 2.533, 12.243], [2.917, 7.122, 7.738], [8.842, 6.263, 11.477], [3.709, 10.294, 20.364], [9.164, 4.54, 17.262], [9.596, 5.364, 19.727], [6.645, 0.454, 24.52], [8.157, 8.306, 18.936], [9.929, 9.902, 16.487], [8.575, 6.23, 22.88], [9.609, 7.423, 17.783], [1.246, 3.76, 19.865], [9.839, 4.19, 22.139], [7.153, 7.952, 17.14], [4.925, 3.297, 18.447], [1.435, 9.897, 16.166], [6.389, 3.178, 19.927], [5.212, 7.747, 16.558], [5.275, 6.628, 19.937], [0.038, 2.575, 21.022], [5.173, 6.03, 23.39], [8.988, 7.697, 20.744], [5.429, 2.704, 21.722], [6.577, 3.834, 17.435], [3.486, 9.622, 23.348], [5.674, 10.375, 19.823], [10.232, 6.12, 21.58], [7.512, 7.808, 22.174], [4.935, 1.158, 18.339], [5.312, 2.031, 15.45], [9.306, 9.904, 19.574], [6.558, 5.032, 24.364], [3.804, 6.375, 16.095], [0.278, 7.731, 22.644], [5.405, 10.073, 23.33], [0.225, 5.826, 18.15], [6.515, 8.562, 20.372], [7.319, 2.897, 22.43], [3.67, 7.574, 21.017], [7.634, 9.883, 14.868], [9.119, 2.548, 19.485], [1.897, 2.693, 22.265], [1.479, 5.074, 16.621], [2.65, 0.765, 22.092], [5.971, 8.101, 23.5], [1.024, 8.473, 20.341], [2.566, 8.205, 19.289], [6.18, 6.247, 21.685], [6.291, 0.486, 21.713], [4.531, 4.317, 22.367], [5.037, 9.475, 15.711], [3.419, 6.762, 23.892], [2.687, 4.253, 21.072], [3.858, 2.453, 20.333], [2.648, 1.188, 18.807], [8.454, 9.488, 22.791], [9.798, 1.022, 22.235], [8.637, 2.495, 13.47], [8.81, 2.617, 24.469], [1.632, 7.79, 16.561], [1.746, 5.856, 21.857], [4.366, 1.508, 22.916], [8.538, 3.717, 15.514], [1.421, 9.006, 14.191], [8.088, 1.146, 23.35], [4.639, 8.007, 18.513], [10.147, 9.498, 21.477], [8.212, 4.273, 23.565], [7.061, 6.151, 19.126], [1.339, 1.023, 20.341], [8.29, 1.769, 16.284], [2.369, 7.889, 22.648], [1.364, 9.82, 22.396], [7.936, 4.254, 18.929], [1.468, 2.857, 16.268], [6.146, 9.008, 13.93], [9.3, 0.905, 18.121], [1.667, 6.334, 14.358], [2.892, 0.985, 16.069], [3.014, 2.97, 17.756], [8.766, 8.212, 15.863], [2.359, 9.828, 18.023], [6.339, 0.532, 16.446], [1.532, 0.491, 12.965], [9.216, 0.691, 14.547], [3.605, 1.098, 13.562], [4.256, 4.952, 19.568], [4.424, 1.049, 11.686], [7.997, 0.947, 11.461], [1.72, 4.227, 13.46], [0.822, 1.46, 17.623], [5.223, 9.677, 12.364], [10.449, 3.6, 15.116], [7.154, 10.293, 18.313]]}, "structure_after_r2SCAN": {"cell_angstrom": [10.5, 10.5, 30.0], "elements": "Si O O Si Si Si Si O O Si Si O Si O O O O O O Si O O Si O O O O Si O Si O Si O O O O O O Si O O O Si O Si O Si Si O Si O Si Si O O Si O O O O O O O Si O Si O O O O O O O O O O Hf O O O O O O Hf Hf O Hf Hf Hf Hf O Hf O O Hf Hf Hf O O O O O O Hf Hf O O O O O O O Hf O O Hf O O O O O Hf O Hf O O O O O O O Hf O Hf O Hf Hf O O O Hf O Hf Hf Mg In O O O In O In In In O O In O Mg O O O O", "tags": "1110011111001010100011011001101010001010101110000111001010011011011101011112112112111111121112112111212211211121221112212111221212211211211122111111111111111111111", "positions_angstrom": [[3.706, 1.963, 14.924], [4.719, 4.936, 10.587], [3.987, 7.361, 11.552], [3.596, 3.694, 6.87], [5.059, 10.08, 8.69], [10.361, 6.203, 11.17], [4.073, 5.725, 11.874], [6.758, 7.33, 12.523], [1.662, 6.622, 18.93], [0.688, 7.692, 13.69], [6.963, 6.134, 8.458], [6.933, 4.547, 8.748], [9.037, 10.285, 11.241], [4.485, 0.013, 5.48], [7.54, 5.186, 14.243], [4.47, 0.942, 7.994], [2.842, 3.367, 14.784], [0.477, 1.61, 8.137], [4.698, 9.013, 7.542], [1.615, 8.083, 7.329], [9.692, 7.524, 14.27], [10.428, 6.14, 9.55], [4.222, 6.594, 6.823], [0.268, 4.73, 11.702], [7.742, 3.638, 11.094], [10.227, 4.294, 7.479], [6.672, 10.283, 8.857], [3.942, 8.947, 11.468], [0.672, 1.213, 14.806], [5.058, 1.201, 6.477], [6.074, 7.284, 14.823], [3.952, 9.093, 6.079], [9.99, 10.409, 9.948], [4.401, 7.62, 5.542], [2.312, 8.982, 6.12], [0.42, 6.954, 7.257], [0.634, 7.344, 12.062], [8.428, 6.353, 7.755], [4.389, 3.493, 9.933], [5.656, 6.439, 7.566], [9.929, 10.413, 12.592], [4.059, 3.789, 8.418], [2.146, 6.573, 15.959], [3.406, 2.44, 10.629], [7.171, 3.242, 9.633], [4.502, 2.638, 6.026], [7.608, 0.792, 7.958], [0.862, 3.185, 7.954], [8.03, 2.126, 8.829], [7.659, 7.421, 11.182], [2.682, 5.115, 12.153], [0.823, 3.36, 10.94], [9.959, 5.845, 7.996], [2.048, 3.235, 6.854], [8.199, 8.926, 11.118], [10.395, 0.1, 8.391], [6.885, 7.047, 9.806], [1.39, 3.783, 9.381], [3.802, 5.15, 6.222], [4.389, 9.593, 10.018], [2.636, 9.867, 11.669], [8.996, 0.065, 7.529], [9.944, 2.496, 10.814], [6.416, 6.187, 13.693], [0.916, 9.347, 8.13], [8.629, 2.473, 11.788], [5.747, 2.551, 9.99], [5.119, 5.451, 13.101], [6.688, 1.162, 6.642], [1.469, 2.596, 12.215], [2.917, 7.122, 7.738], [8.796, 6.348, 11.475], [3.498, 10.63, 20.316], [9.037, 4.627, 17.135], [9.254, 5.604, 19.677], [6.408, 0.763, 24.431], [8.033, 8.556, 18.844], [9.841, 10.053, 16.413], [8.338, 6.539, 22.791], [9.483, 7.522, 17.741], [0.96, 4.134, 19.753], [9.602, 4.499, 22.05], [7.052, 8.227, 17.054], [4.694, 3.585, 18.411], [1.347, 10.085, 16.119], [6.176, 3.509, 19.868], [5.118, 7.902, 16.545], [5.076, 6.921, 19.857], [-0.211, 2.885, 20.953], [4.935, 6.339, 23.301], [8.786, 7.978, 20.669], [5.189, 3.01, 21.646], [6.275, 4.128, 17.364], [3.248, 9.931, 23.259], [5.442, 10.61, 19.724], [9.988, 6.418, 21.507], [7.274, 8.117, 22.085], [4.733, 1.436, 18.307], [5.253, 2.117, 15.291], [9.168, 10.156, 19.453], [6.32, 5.341, 24.275], [3.735, 6.472, 16.167], [0.04, 8.04, 22.555], [5.168, 10.382, 23.241], [0.046, 5.858, 18.173], [6.361, 8.832, 20.266], [7.082, 3.206, 22.341], [3.459, 7.871, 20.92], [7.535, 10.002, 14.804], [8.888, 2.804, 19.398], [1.66, 3.002, 22.176], [1.347, 5.273, 16.6], [2.412, 1.074, 22.003], [5.733, 8.41, 23.411], [0.859, 8.777, 20.289], [2.336, 8.426, 19.189], [5.955, 6.548, 21.593], [6.053, 0.795, 21.624], [4.294, 4.626, 22.278], [4.913, 9.585, 15.632], [3.181, 7.071, 23.803], [2.452, 4.583, 20.973], [3.605, 2.783, 20.265], [2.453, 1.452, 18.76], [8.216, 9.797, 22.702], [9.56, 1.331, 22.146], [8.644, 2.578, 13.4], [8.572, 2.926, 24.38], [1.664, 8.022, 16.553], [1.508, 6.165, 21.768], [4.128, 1.817, 22.827], [8.605, 3.87, 15.297], [1.334, 9.144, 14.139], [7.85, 1.455, 23.262], [4.47, 8.368, 18.453], [9.926, 9.796, 21.406], [7.974, 4.582, 23.476], [6.791, 6.415, 18.963], [1.109, 1.358, 20.255], [8.25, 1.988, 16.151], [2.131, 8.198, 22.559], [1.126, 10.129, 22.307], [7.674, 4.5, 18.788], [1.399, 3.058, 16.18], [6.045, 9.092, 13.929], [9.154, 1.186, 18.039], [1.666, 6.521, 14.362], [2.804, 1.176, 16.054], [2.813, 3.226, 17.69], [8.716, 8.331, 15.823], [2.139, 10.096, 18.004], [6.235, 0.668, 16.347], [1.441, 0.563, 12.912], [9.144, 0.764, 14.519], [3.484, 1.15, 13.542], [4.014, 5.265, 19.498], [4.349, 1.064, 11.704], [7.956, 1.008, 11.42], [1.569, 4.318, 13.445], [0.656, 1.724, 17.521], [5.122, 9.698, 12.353], [10.508, 3.883, 14.872], [6.984, 10.571, 18.231]]}, "run_times": ["melt and quench of 2 cells with the learned potential PET-MAD, 64 runs (163 atoms): 2,043 to 5,865 s each on 4 vCPUs (AMD EPYC, Intel Xeon).", "r²SCAN relaxation, 128 runs (163 atoms): 87 to 713 s each on 16 vCPUs (AMD EPYC, Intel Xeon).", "HSE06 single point, 4 runs (163 atoms): 634 to 851 s each on 16 vCPUs (AMD EPYC, Intel Xeon)."]}